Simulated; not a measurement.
{"formula": "Li2CoMn(PO4)2", "space_group": "P2_1/m", "property": "orbital make-up of the electronic states", "method": {"name": "r²SCAN+U (U = 2.3 eV on Co and 1.7 eV on Mn), with Löwdin's projections of the states", "program": "our DFT code", "known_error": "In our tests on eleven compounds of Cr to Ni, VASP's U, which acts on other orbitals than our DFT code's, gave the d states 1 to 9 points more of the valence edge, in one made the lowest empty state another band's, and moved the d states' centre up by up to 0.4 eV and the anion's p down by up to 0.6 in the five where those were compared, while another choice of orbitals often changes a share by 10 to 60% of itself."}, "notes": ["Our DFT code projects the states on free atoms' orbitals, made orthogonal by Löwdin's method, and our own script averages over energy, so counts and shares are approximate.", "A shell's centre is the mean energy of the middle 80% of its filled states, over all its element's atoms, and its marks are the means around their 10% and 90% points. Its count includes its share of the bonds, so a formally empty shell has one too.", "What a shell has below the lowest energy that is counted, as in the 2s bands of N, O and F, is left out, so its count can be short.", "Energies are from the valence-band top, and states are counted down to −12 eV. A shell may have gaps between its marks, so its centre is a mean and needn't be a level. Weight in a distant band can pull a mark far out, and the centre too.", "The U lowers the filled states of the shell that it acts on and raises the empty ones, so these figures depend on its size.", "The shares of the highest filled and the lowest empty state are means over any states that are degenerate with them. Those within 0.3 eV can differ, since a flatter band nearby can outweigh that state.", "The rest of the states lies in shells that aren't named, such as most elements' outer s, or in no orbital, as between the atoms. Most metals' empty p shells aren't projected on, so their neighbours' counts and shares take in part of that weight.", "The remaining notes are on the crystal's structure and ground state.", "In our tests on oxides, the gap in r²SCAN with a U missed measured ones by 0.5 eV on average, and was about as often too wide as too narrow.", "r²SCAN+U can choose the wrong magnetic order, or give one to a crystal that really has none."], "caution": "The crystal's structure or ground state is in some doubt; see the notes after the results.", "values": {"filled_shells": {"Co 3d": {"electrons_per_atom": 7.2, "centre_eV": -2.9, "lower_mark_eV": -5.6, "upper_mark_eV": -0.8}, "Mn 3d": {"electrons_per_atom": 5.2, "centre_eV": -1.99, "lower_mark_eV": -4.8, "upper_mark_eV": -0.1}, "P 3p": {"electrons_per_atom": 1.1, "centre_eV": -6.35, "lower_mark_eV": -7.2, "upper_mark_eV": -3.9}, "O 2p": {"electrons_per_atom": 5.1, "centre_eV": -4.11, "lower_mark_eV": -7.3, "upper_mark_eV": -1.7}}, "shares_within_0.3_eV_of_the_valence_band_top_percent": {"Mn 3d": 51, "O 2p": 38, "Co 3d": 7, "P 3p": 1, "the rest": 4}, "shares_within_0.3_eV_of_the_conduction_band_bottom_percent": {"Co 3d": 94, "O 2p": 3, "the rest": 3}, "shares_of_the_highest_filled_state_percent": {"Mn 3d": 46, "O 2p": 43, "Co 3d": 7, "P 3p": 1, "the rest": 3}, "shares_of_the_lowest_empty_state_percent": {"Co 3d": 92, "O 2p": 3, "the rest": 4}}, "structure": {"cell": {"a": 4.705, "b": 6.018, "c": 10.335, "beta": 90.03}, "sites": [["Li", "2a", 0, 0, 0], ["Li", "2d", 0.5, 0, 0.5], ["Co", "2e", 0.032, 0.25, 0.2787], ["Mn", "2e", 0.4787, 0.25, 0.7775], ["P", "2e", 0.5927, 0.25, 0.0954], ["P", "2e", 0.9199, 0.25, 0.5876], ["O", "2e", 0.2434, 0.25, 0.5909], ["O", "2e", 0.2684, 0.25, 0.1007], ["O", "2e", 0.7108, 0.25, 0.9563], ["O", "2e", 0.7938, 0.25, 0.4501], ["O", "4f", 0.2123, 0.5461, 0.3409], ["O", "4f", 0.271, 0.547, 0.8351]], "relaxed_in": "r²SCAN+U (U = 2.3 eV on Co and 1.7 eV on Mn)", "starting_structure": "a calculated one from the Materials Project"}, "ground_state": {"method": "r²SCAN+U", "program": "our DFT code", "energy_above_hull_meV_per_atom": 2, "magnetic_order": "antiferromagnetic"}, "notes_on_the_results": {"notes": ["The remaining notes are on the crystal's structure and ground state.", "The electrons with a U may settle in several states, and this is the lowest that a search found in this cell."]}, "run_times": {"this_property": ["Our DFT code, r²SCAN+U single point with density of states (28 atoms, 72 k-points, 648-point k-mesh for the density of states, spin-polarised): 5.9 min on 16 vCPUs (Intel Xeon)."]}}